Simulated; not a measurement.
{"formula": "PbTi2O6", "space_group": "C2/m", "property": "point defect", "of": {"defect": "Tb on Pb's site"}, "method": {"name": "HSE06 supercell at one k-point, with the atoms held where r²SCAN left them after a search in PBEsol, and corrected for its size, with the 4f electrons of Tb held in the core, as many as Tb³⁺ has", "program": "VASP 6.6.1, with our DFT code for the band gap and the permittivities, and pydefect 0.10.1 for the correction", "known_error": "This sort of defect wasn't checked systematically, but donors' levels deeper than 0.1 eV were 0.3 eV from measured ones on average, and anion vacancies' 0.5 eV; any level at which the 4f shell of Tb gains or loses an electron is missing, and so is any charge that needs one."}, "notes": ["Charges from +3 to −1 were calculated, in a supercell of 72 atoms whose images lie 9.8 Å apart. There, at one mean-value k-point, away from Γ, VASP relaxed 15 defect structures with PBEsol, and then, with r²SCAN, the best at each charge that the defect held. A relaxation stops, often at its first step in the second functional, once it is predicted to gain under 4 meV more in the first or 8 meV in the second, and that gain is counted. One that runs out of steps may have up to 50 meV left. The size correction (after Kumagai and Oba) uses a static permittivity of 19 to 50 by axis.", "The 4f electrons of Tb are held in the core, so any band edge, level or trapping that they would bring is left out.", "Only the nearest neighbours are listed, so longer bonds may be left out.", "The remaining notes are on the crystal's structure and ground state.", "The gap in r²SCAN is typically 20 to 30% too narrow, by our tests."], "caution": "Some of these results are doubtful; see the notes after them.", "values": {"host_band_gap_eV": 2.22, "stable_charges": [2, -1], "further_charges_may_be_stable": true, "transition_levels": [{"charges": "+2/-1", "above_valence_band_eV": 0.72, "below_conduction_band_eV": 1.5}]}, "structure": {"cell": {"a": 9.827, "b": 3.657, "c": 6.711, "beta": 115.84}, "sites": [["Pb", "2a", 0, 0, 0], ["Ti", "4i", 0.177, 0, 0.6155], ["O", "4i", 0.0156, 0, 0.6932], ["O", "4i", 0.2899, 0, 0.4145], ["O", "4i", 0.3484, 0, 0.8946]], "relaxed_in": "r²SCAN", "starting_structure": "a calculated one, made by putting other elements into a structure from the Materials Project or the Crystallography Open Database and relaxing it with the learned potential PET-OMat"}, "ground_state": {"method": "r²SCAN", "program": "our DFT code", "energy_above_hull_meV_per_atom": 17, "magnetic_order": "none"}, "notes_on_the_results": {"notes": ["VASP then ran HSE06 on five of the defect's structures and on the perfect cell, with the atoms held. Those are the states that were stable in r²SCAN or might become so, and the hybrid hasn't tested any other charge. The valence-band top is the perfect cell's highest level, moved by r²SCAN's step from its k-point to the true top, and the gap of 2.2 eV is HSE06's by our DFT code. These values leave out spin–orbit coupling, which widens the ground state's gap by 0.02 eV.", "As the Fermi level rises through the gap, the defect's charge goes from +2 to −1. (+2/−1) lies 0.72 eV above the valence-band top and 1.50 eV below the conduction-band bottom. It takes more than one electron at once (negative U), and there the charge +1 lies 0.09 eV higher and 0 lies 0.10 eV higher.", "Counting from the valence-band top, the study from r²SCAN's energies, in the same gap, has (+2/−1) at 0.59 eV.", "At a charge of −1, it has 7 O at 2.22 to 2.51 Å, where Pb had 6 O at 2.13 to 2.27 Å. At a charge of +2, with one unpaired electron and 92% of the atoms' spin on two O, it has 6 O at 2.10 to 2.45 Å, where Pb had 6 O at 2.13 to 2.27 Å (of which 1 O is now 2.57 Å away), and one O atom has moved 0.7 Å towards the defect's site, and two O have formed a bond of 1.35 Å.", "At a charge of +2, HSE06 leaves a force of 1.3 eV/Å, net of any in the perfect cell, on an atom, so that state might gain up to some tenths of an eV by relaxing."]}, "run_times": {"this_property": ["Our DFT code, r²SCAN single point (9 atoms, 100 k-points): 9 s on 4 vCPUs (Intel Xeon Platinum 8488C).", "Our DFT code, HSE06 single point with band energies (9 atoms, 144 k-points, bands at 1 k-point): 53 s on 16 vCPUs (AMD EPYC).", "Our DFT code, r²SCAN single point with band energies (9 atoms, 225 k-points, bands at 4 k-points): 12 s on 4 vCPUs (AMD EPYC).", "Our DFT code, r²SCAN DFPT Γ-point phonons, permittivity and Born charges with their ground state (9 atoms, 144 k-points, further k-points of its own for the field's response): 31 s on 16 vCPUs (AMD EPYC).", "pydefect, finite-size charge corrections, 30 runs: 2 to 4 s each on 4 vCPUs, summing to 69 s.", "Its runs, timed or not, include those on the perfect crystal, and the semilocal search for the defect's structures."]}}